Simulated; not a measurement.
{"material": "amorphous SiO₂/largely crystalline HfO₂ with an oxide layer of 75% Ac and 25% Pb", "family": "dipole layers between amorphous silica and largely crystalline hafnia", "design": {"dopant": "Pb", "codopant": "Ac", "share": 75}, "added_cations_1e14_per_cm2": {"Ac": 5.44, "Pb": 1.81}, "method": "Learned potentials made this structure. NEP89 quenched the two films, and PET-MAD relaxed them, and then, with every mass set to 25 u, melted the middle of the stack at 5000 K, held it at 3200 K for 4.5 ps, cooled it to 1400 K in 9 ps and then to 100 K, and relaxed it. r²SCAN in our DFT code at 500 eV (PAW, Γ point, dipole correction) then relaxed it for up to 12 steps, towards 0.12 eV/Å. Atoms tagged 0 stayed where the potentials put them, and those tagged 2 moved as one body. The undoped stacks' and crystalline oxides' values were calculated beforehand in our DFT code, with the same PAW files. A threshold shift is the vacuum step of a blank, which is the same stack with a layer of HfO₂, less this stack's.", "check_against_measurements": {"summary": "This method missed its check against measured shifts twice. At first, against the stack with no layer, only three of La, Al, Y, Mg and Sc had the right sign, where four were asked. The blank was brought in after that, and Ti, Ta, Sr and three lanthanides were tried, the last with Y standing in for them in the melt. Differences between layers were then 0.32 V off (root mean square), where 0.25 was allowed and predicting no change gives 0.44. Against the blank, ten of the 11 shifts were too negative, and two of the three measured as positive weren't reproduced. The most negative shift was about twice the largest reported for it, and for the four new elements with negative measured shifts, differences were no better than predicting none. So the check supports a large change's direction, and not its size. Most measured doses are unknown, and two values are inferred from abstracts. The other elements, and the gap, thickness and energy, are unchecked.", "properties": {"threshold shift": {"bar": "missed, with differences between layers 0.32 V off, where 0.25 was allowed and predicting no change gives 0.44, and two of three measured positive shifts not reproduced", "least_change_taken_as_resolved": "0.75 V"}}}, "limits": "There is no silicon channel, gate metal or fixed charge, and the layer was put at the interface by hand. The potentials have no explicit long-range electrostatics. PET-MAD's energies favour large dipoles more than r²SCAN's do, so it probably exaggerates differences between layers. The slab's free faces can set its gap. The melt's height is fixed by an assumed volume for each oxide, which the added thickness mostly repeats.", "zero_of_the_shifts": "The blank only adds HfO₂ to HfO₂, which should shift nothing, yet its vacuum step lies 0.26 ± 0.05 V from that of the stack with no layer, for an unknown cause. So the zero of these shifts is unsure by about that much, and those from the blank were mostly more negative than the measured ones.", "cells": 127, "threshold_shift_V": {"mean": -0.815, "standard_error": 0.072}, "added_thickness_angstrom": {"mean": 3.296, "standard_error": 0.021}, "slab_gap_r2SCAN_plus_HSE06_opening_eV": {"mean": 4.533, "standard_error": 0.068}, "energy_per_cation_from_crystalline_oxide_eV": {"mean": -0.525, "standard_error": 0.029}, "single_cells_shifts_V": [-0.38, -2.15, -0.63, -2.57, -0.41, -0.64, -3.25, -0.8, -0.85, -1.42, -0.63, -0.43, -1.36, -0.46, -0.89, -1.29, -1.27, 0.92, -0.41, -1.36, -0.15, 0.36, -1.25, -0.13, 0.12, -1.04, -0.74, -1.87, 0.02, -1.29, -1.11, 0.01, -1.44, -0.95, -1.08, -0.42, -0.94, -1.52, 0.96, -0.7, 0.36, -1.13, -0.14, -0.66, -0.16, -0.34, -0.03, -0.7, -0.06, -0.29, -1.66, 0.53, -0.94, 0.2, -0.29, -1.31, -0.51, -1.15, -2.26, -0.59, -0.41, 0.94, -2.55, -1.15, -1.57, -1.5, -0.86, -0.47, -2.02, -1.57, 0.12, 0.14, 0.08, -0.64, -2.73, -0.65, -1.21, -1.49, -0.99, 0.45, -2.03, -0.75, -1.61, 0.61, 0.06, -0.8, 0.02, -0.74, -1.25, -1.8, -1.09, -0.09, 0.21, -0.45, 0.18, -0.81, -0.71, -1.85, -1.91, -1.44, 0.08, -1.1, -0.87, -0.75, -0.22, 0.26, -0.46, -1.53, -0.72, -0.75, -1.22, -1.12, -0.98, -1.51, 0.53, -1.84, -0.99, -0.78, -1.27, -1.2, -1.45, 0.61, -1.6, -0.08, -3.02, -1.21, -1.4], "report": "Means over 127 cells, each ± its standard error. Learned potentials melted, quenched and relaxed them, and r²SCAN relaxed their middles further.\nLeft out: 1 because the gap was under 0.2 eV.\nThreshold shift from the blank: −0.82 ± 0.07 V. Single cells scatter by 0.81 V, with quartiles of −1.30, −0.80 and −0.25 V.\nThat is a dipole of −0.30 ± 0.03 D for each added cation, counted positive where the hafnia's side is positive.\nFrom the stack with no layer, the shift would be −0.55 ± 0.08 V. The check against measurements didn't settle which zero is better.\nFormal ionic charges on the same atoms, with no electronic screening, would give −1.64 ± 0.39 V from the blank.\nIn 4 of the cells, HSE06 at fixed atoms moves the shift by −0.05 ± 0.02 V. That isn't included.\nNo measured shift was compared for Ac.\nNo measured shift was compared for Pb.\nAc: effective coordination number 5.7, with Ac–O bonds of 2.54 Å. Of its oxygens, 41% also bind Si and 63% Hf. Its depths have a standard deviation of 2.3 Å.\nPb: effective coordination number 3.4, with Pb–O bonds of 2.34 Å. Of its oxygens, 54% also bind Si and 48% Hf. Its depths have a standard deviation of 2.2 Å.\nAgainst the stack with no layer, Si–O–Si bridges change by −2.0 ± 0.2 a cell, and oxygens on just one Si by +3.9 ± 0.4. Against the blank, whose HfO₂ itself opens about two bridges, they change by +0.1 ± 0.2 and −0.2 ± 0.3.\nThickness added to the stack with no layer: +3.30 ± 0.02 Å. The melt was held 3.32 Å taller, by an assumed 45.7 Å³ for each added cation with its oxygen, so this thickness mostly repeats an input.\nGap of the whole slab: 4.53 ± 0.07 eV, against 5.09 in the blank. It is r²SCAN's mean of 3.59 eV, plus the 0.95 eV that HSE06 adds in 4 of the cells.\nIn r²SCAN the highest filled state lies 88% on O, 7% on Pb, with 24% in the two unmelted outer layers. In r²SCAN the lowest empty state lies 45% on O, 24% on Pb, 23% on Hf, with 34% in the two unmelted outer layers. A state's shares are as our DFT code divides it among the atoms, and another division would give other shares.\nEnergy to take in a cation from Ac₂O₃ (space group 164, relaxed in r²SCAN in VASP) and PbO (space group 129, relaxed in r²SCAN in VASP): −0.53 ± 0.03 eV. It includes what the fast quench leaves in the glass.\nr²SCAN's root mean square force on the melted atoms was 0.39 eV/Å before it relaxed them. The largest force left in a cell has a median of 0.10 eV/Å, and is at most 1.07.", "run_times": ["melt and quench of 2 cells with the learned potential PET-MAD, 64 runs (163 atoms): 2,033 to 6,212 s each on 4 vCPUs (AMD EPYC, Intel Xeon).", "r²SCAN relaxation in our DFT code, 128 runs (163 atoms): 341 to 1,994 s each on 16 vCPUs (AMD EPYC, Intel Xeon).", "HSE06 single point in our DFT code, 4 runs (163 atoms): 802 to 1,280 s each on 16 vCPUs (AMD EPYC, Intel Xeon)."]}